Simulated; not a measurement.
{"formula": "Ba2NpRuO6", "space_group": "Fm-3m", "property": "refractive index and optical absorption", "method": {"name": "r²SCAN by independent particles, moved to HSE06's gap, without excitons, local fields, phonons or spin–orbit coupling", "program": "dft"}, "notes": ["The remaining notes are on the crystal's structure and ground state.", "A partly filled 5f shell has several states in r²SCAN, and a calculation can end in one that is up to 0.1 eV per atom above the lowest, with another gap and another ranking of the magnetic orders.", "The ground state's moments on neptunium are the spins alone, without the orbital moments that spin–orbit coupling brings. The real moments on neptunium, and their order, may be quite different, or they may vanish.", "r²SCAN puts the filled 5f levels of neptunium too high and the empty ones too low, so the real gap may be much wider than r²SCAN's, as it was by 1.5 to 2 eV in our tests of three dioxides.", "With spin–orbit coupling a gap in r²SCAN is usually too narrow, so it needn't be nearer the real one than the gap without.", "The magnetic orders were compared without spin–orbit coupling, which is strong on Ru, and can change which is lowest.", "r²SCAN can choose the wrong magnetic order, or give one to a crystal that really has none."], "caution": "Some of these results are doubtful; see the notes after them.", "structure": {"cell": {"a": 8.328}, "sites": [["Ba", "8c", 0.25, 0.25, 0.25], ["Np", "4a", 0, 0, 0], ["Ru", "4b", 0.5, 0.5, 0.5], ["O", "24e", 0.2524, 0, 0]], "relaxed_in": "r²SCAN", "starting_structure": "a calculated one from the Alexandria database"}, "values": {"refractive_index_at_589_nm": null, "onset_of_direct_absorption_at_1_per_μm_eV": null}, "ground_state": {"method": "r²SCAN", "program": "dft", "energy_above_hull_meV_per_atom": 34, "magnetic_order": "ferrimagnetic"}, "notes_on_the_results": {"notes": ["The unshifted direct gap is under 0.15 eV. The dipoles grow as one over that gap, and a shift doesn't shrink them, so the absorption near the edge can be far too high. So none of the figures in these notes is given as a value.", "Optical spectrum by independent particles, in the DFT code with r²SCAN, without excitons, local fields, phonons or spin–orbit coupling. Every transition is moved up by 1.22 eV, which makes the least direct gap 1.34 eV, as in HSE06. The band gap in HSE06 is 0.93 eV, and without phonons nothing is absorbed between the two.", "The transition across r²SCAN's least direct gap, at X, is weak: its Kane energy 2|p|²/m is 0.35 eV, as a mean over polarisations. Both ends of the gap are degenerate there, and the Kane energy is for one state at one end, summed over those at the other. If their numbers differ, that one state is at the end with fewer. No transition at that point up to 3.0 eV higher has a mean Kane energy of 1 eV. But absorption is strong just above that gap, from transitions at other k-points, so this one doesn't describe the edge, which is given no Kane energy.", "Averaged over polarisations, absorption reaches 1 per μm (10⁴ cm⁻¹) at 1.34 eV, which is 0.42 eV above the band gap of 0.93 eV, and 10 per μm at 1.35 eV. At 589 nm (2.10 eV) it is 45 per μm.", "Up to 8 eV, the mean ε₂, smoothed by 0.1 eV, has peaks of 25 at 1.5 eV, 14 at 2.4 eV, 3.9 at 5.7 eV and 5.6 at 7.3 eV.", "With the ions held, the mean permittivity is 13.03 in the static limit, for a long-wave index of 3.61. At 589 nm the refractive index is 2.66. That photon's energy lies above the direct gap, so the index there is the real part of a complex one, and can change fast with the wavelength. The index doesn't rise from 656 nm to 486, where it is 3.05 and 2.20, so it has no Abbe number.", "Sunlight (AM1.5G) offers 51.9 mA/cm² above the band gap of 0.93 eV, of which a film 500 nm thick on a mirror, with no reflection at its front, absorbs 34.9 by direct transitions. With only the radiative loss of a perfect absorber with that gap, the film's efficiency would be 20.2%.", "The shift exceeds the gap that it corrects, so the strength of the absorption near the edge is uncertain. In a magnet one shift for all transitions is crude, and those within an ion's own shell, which colour many such crystals, are missing. With Np, spin–orbit coupling could lower the edge by anything from almost nothing to about 1.2 eV, and no value from this spectrum is corrected for that. If p, d or f levels of Np form a band edge, spin–orbit coupling mixes them, which can brighten a weak or forbidden transition, though not one that parity forbids. r²SCAN misplaces the f levels of Np, so the transitions from or to them are unreliable.", "HSE06 can hold up moments and open a false gap in a compound of a 4d or 5d metal that is really a metal, as many ruthenates and molybdates are.", "The remaining notes are on the crystal's structure and ground state.", "The gap depends on the magnetic order: on the k-points of the final runs in r²SCAN, an order with opposed spins at +7.3 meV per Np has a gap about 0.4 eV wider than the given order's."], "on_the_method": {"known_error": "Our tests don't cover a spectrum that fails its checks."}}, "run_times": {"this_property": ["HSE06 single point with band energies, 2 runs (10 atoms, 4×4×4 k-mesh, bands at 1 k-point, spin-polarised): 82 s to 3.7 min each on 16 vCPUs (Intel Xeon).", "PBEsol+U single point, 4 runs (10 atoms, 16 k-points, spin-polarised): 8 to 26 s each on 4 vCPUs (Intel Xeon), summing to 62 s.", "PBEsol+U search for the lowest filling of the orbitals (10 atoms, 16 k-points, spin-polarised, light settings): 2.1 min on 4 vCPUs (Intel Xeon).", "r²SCAN single point with independent-particle optics, 2 runs (10 atoms, 8×8×8 k-mesh, spin-polarised): 78 s (1 k-point for the optics, 40 empty bands) and 15 min (59 empty bands, k·p interpolation between the k-points) on 4 vCPUs (Intel Xeon).", "Together these used 2.7 vCPU-hours."]}}